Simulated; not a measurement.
{"formula": "TiAuZnAl", "space_group": "Pmmm", "property": "Bader charges", "method": {"name": "r²SCAN, with Bader's analysis of the density", "program": "our DFT code", "known_error": "In our tests on over 100 crystals, our DFT code's and VASP's mean charges of an element differed by 0.01 e in the median, and by about 0.3 e at most, in perchlorates, where our DFT code's match a calculation with all the electrons."}, "notes": ["A Bader charge is not an oxidation state: in a salt it's usually smaller, and in an alloy it also counts how the atoms share the space.", "Our own script averages the atoms' charges, and gives any maximum of the density on a bond between two like atoms of a non-metal or metalloid to those atoms.", "Electrons between the atoms, as in an electride, count as an atom's unless the density has a maximum there.", "The values leave out spin–orbit coupling."], "caution": "The crystal's structure or ground state is in some doubt; see the notes after the results.", "values": {"mean_charges_e": {"Ti": 1.26, "Au": -1.83, "Zn": -0.22, "Al": 0.79}, "mean_basin_volumes_Å3": {"Ti": 11.0, "Au": 24.8, "Zn": 14.9, "Al": 11.9}}, "structure": {"cell": {"a": 3.897, "b": 4, "c": 4.011}, "sites": [["Ti", "1a", 0, 0, 0], ["Au", "1g", 0, 0.5, 0.5], ["Zn", "1f", 0.5, 0.5, 0], ["Al", "1d", 0.5, 0, 0.5]], "relaxed_in": "r²SCAN", "starting_structure": "a calculated one from the Alexandria database"}, "ground_state": {"method": "r²SCAN", "program": "our DFT code", "energy_above_hull_meV_per_atom": 28, "magnetic_order": "antiferromagnetic"}, "notes_on_the_results": {"notes": ["The remaining notes are on the crystal's structure and ground state.", "Only some starts reach its moments, and DFT often gives such a metal moments that the real one lacks, so this one's may not be real."]}, "run_times": {"this_property": ["Our DFT code, r²SCAN single point with Bader charges (8 atoms, 1,690 k-points, spin-polarised): 41 s on 16 vCPUs (AMD EPYC)."]}}